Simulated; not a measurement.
{"formula": "RaAcAgS3", "space_group": "C2/m", "property": "spin–orbit splittings at the band edges", "method": {"name": "r²SCAN with spin–orbit coupling", "program": "dft", "known_error": "In our tests on 11 semiconductors with no atom heavier than tellurium, r²SCAN's split-off energies were typically 5% under the measured ones (in Carrier and Wei, arXiv:cond-mat/0403409), while its gaps are usually too narrow, and its spin splittings have had only one test against measurement (Sakano et al., arXiv:1205.3005)."}, "notes": ["The bands, and so the gap, were made self-consistent with spin–orbit coupling, with no atom moved.", "The crystal has an inversion, which with time reversal keeps every level twofold, so no band's spins are split.", "The remaining notes are on the crystal's structure and ground state.", "Nearly all the compounds of Ra from which the hull is built are copies of like elements' compounds, so a missing competing phase is likelier than usual.", "r²SCAN+rVV10 puts Cu's and Ag's filled d levels too high, so such a compound's gap is typically 0.6 to 1.1 eV too narrow, and can close."], "structure": {"cell": {"a": 18.574, "b": 4.333, "c": 8.783, "beta": 104.23}, "sites": [["Ag", "4i", 0.0203, 0, 0.7103], ["Ra", "4i", 0.3687, 0, 0.9316], ["Ac", "4i", 0.3374, 0, 0.4144], ["S", "2a", 0, 0, 0], ["S", "2d", 0, 0.5, 0.5], ["S", "4i", 0.1719, 0, 0.3585], ["S", "4i", 0.1729, 0, 0.8187]], "relaxed_in": "r²SCAN+rVV10", "starting_structure": "a guess, made by putting other elements into another crystal's structure, with its cell estimated from like compounds, by learned potentials and a fit to DFT's volumes"}, "values": {"r²SCAN_gap_without_the_coupling_eV": 1.61, "r²SCAN_gap_with_the_coupling_eV": 1.59, "valence_top_at": "Γ", "conduction_bottom_at": "Γ", "valence_spin_splitting_meV": 0, "valence_spin_splitting_coefficient_α_eV_Å": 0, "conduction_spin_splitting_meV": 0, "conduction_spin_splitting_coefficient_α_eV_Å": 0}, "ground_state": {"method": "r²SCAN+rVV10", "program": "dft", "energy_above_hull_meV_per_atom": 44, "magnetic_order": "none"}, "notes_on_the_results": {"notes": ["Without the coupling, neither edge is a threefold level that lies clear of the other bands, so no split-off energy is given."]}, "run_times": {"this_property": ["r²SCAN single point, 2 runs (12 atoms): 9 s (36 k-points) and 21 s (135 k-points) on 4 vCPUs (AMD EPYC).", "r²SCAN single point with band energies (12 atoms, 36 k-points, bands at 64 k-points): 10 s on 16 vCPUs (AMD EPYC).", "r²SCAN single point with band energies (12 atoms, 36 k-points, bands at 6 k-points): 10 s on 4 vCPUs (AMD EPYC).", "r²SCAN+SOC single point with band energies (12 atoms, 36 k-points, with a search for the band edges over many further k-points): 5.4 min on 16 vCPUs (Intel Xeon).", "Together these used 91 vCPU-minutes."]}}